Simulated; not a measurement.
{"formula": "ZnO", "space_group": "P6_3mc", "property": "a dopant's or impurity's charge states, levels and formation energy", "of": {"defect": "interstitial Li"}, "series": ["Guests between the atoms in ZnO (P6_3mc)", "Li between the atoms in different crystals"], "results": {"r²SCAN": {"method": {"name": "r²SCAN supercell at one k-point, searched from several starting structures in PBEsol, corrected for its size, and set against HSE06's band edges, with the energies of the states that are stable or nearly so from a larger supercell of 140 atoms", "program": "VASP 6.6.1 for the supercells and the alignment of the band edges, and our DFT code for the host's permittivities, gap in HSE06 and competing phases, with our own scripts for the search, the relaxations and the size correction", "known_error": "As it's run here, against 10 measured levels of interstitials (all in Si or Ge), this method was 0.08 eV off on average, or 7% of the gap (18% at worst), where guessing mid-gap is 27% off. Any that it didn't find in the gap (2) count as at its edge. That passed our mark. The tests of the method as it's run here weren't blind: the calculation, and our rules for which values count, were refined after results on those cases had been seen, though nothing was fitted to them. Formation energies were checked only for 8 interstitial 3d metals in Si, and were 0.43 eV (16%) from measured ones on average, and mostly too low.", "formation_energies": "They are VASP's, all lowered by 0.05 eV, which is our DFT code's difference from it on single points at a charge of +1, each with its own elements. That is because VASP's PAW files here are lighter."}, "values": {"host_band_gap_in_HSE06_eV": 2.54, "stable_charges": [1, 0], "transition_levels": [{"charges": "+1/0", "rests_on": "a hydrogen-like model with r²SCAN's band mass", "above_valence_band_eV": 2.51, "below_conduction_band_eV": 0.03, "kind": "shallow donor"}], "formation_energy_with_fermi_level_at_valence_band_top_eV": {"+1": -1.56, "0": 0.95}, "formation_energy_with_fermi_level_in_mid_gap_eV": -0.29, "growth_for_these_energies": {"favours_the_defect": "most", "chemical_potentials_from_elements_at_0_K_eV": {"Li": -1.38}, "in_equilibrium_with": ["elemental Zn", "solid Li₁₀Zn₄O₉ from the Materials Project"]}}, "bader_charges": {"method": "Bader's partition of r²SCAN's density in our DFT code, on VASP's structures and spins, in units of e. They are usually much smaller than formal charges.", "by_the_cell's_charge": {"+1": {"guest": 0.88, "nearest_neighbours": [{"element": "O", "count": 3, "mean_charge": -1.33, "in_the_perfect_crystal": -1.29}]}}}, "second_code": {"method": "Our DFT code repeated the stable states in r²SCAN as single points on VASP's structures and spins, with its own PAW files and its own energies of the elements. It then searched each for a lower electronic state, with the spin free and the atoms held. The structures, the band edges, any change in a larger supercell and any hydrogen-like estimate are taken from the first calculation, so those aren't checked.", "formation_energy_from_the_elements_in_mid_gap": {"VASP_eV": -1.63, "dft_eV": -1.68, "difference_as_percent": -3.0}, "search_by_charge": {"+1": "It found no state more than 0.05 eV lower."}}}, "HSE06": {"method": {"name": "HSE06 supercell at one k-point, with the atoms relaxed from where r²SCAN left them after a search in PBEsol, and corrected for its size, with r²SCAN's changes of energy in a larger supercell of 140 atoms", "program": "Our DFT code, after the semilocal runs in VASP 6.6.1, with our own scripts for the search, the relaxations and the size correction", "known_error": "As it's run here, against 9 measured levels of interstitials (all in Si or Ge), this method was 0.13 eV off on average, or 12% of the gap (28% at worst), where guessing mid-gap is 26% off. Any that it didn't find in the gap (2) count as at its edge. That missed our pass mark, since it lacked over a fifth of the levels. It gave no value for 1 more. The tests of the method as it's run here weren't blind: the calculation, and our rules for which values count, were refined after results on those cases had been seen, though nothing was fitted to them."}, "values": {"host_band_gap_eV": 2.54, "stable_charges": [1, 0], "transition_levels": [{"charges": "+1/0", "rests_on": "a hydrogen-like model with r²SCAN's band mass", "above_valence_band_eV": 2.51, "below_conduction_band_eV": 0.03, "kind": "shallow donor"}]}}, "DD-RSH-CAM": {"method": {"name": "DD-RSH-CAM supercell at one k-point, with the atoms relaxed from where r²SCAN left them after a search in PBEsol, and corrected for its size, with r²SCAN's changes of energy in a larger supercell of 140 atoms", "program": "Our DFT code, after the semilocal runs in VASP 6.6.1, with our own scripts for the search, the relaxations and the size correction", "known_error": "As it's run here, against 9 measured levels of interstitials (all in Si or Ge), this method was 0.23 eV off on average, or 20% of the gap (54% at worst), and mostly too high, where guessing mid-gap is 26% off. Any that it didn't find in the gap (2) count as at its edge. That missed our pass mark, since it lacked over a fifth of the levels. It gave no value for 1 more. The tests of the method as it's run here weren't blind: the calculation, and our rules for which values count, were refined after results on those cases had been seen, though nothing was fitted to them."}, "values": {"host_band_gap_eV": 3.94, "stable_charges": [1, 0], "transition_levels": [{"charges": "+1/0", "rests_on": "a hydrogen-like model with r²SCAN's band mass", "above_valence_band_eV": 3.91, "below_conduction_band_eV": 0.03, "kind": "shallow donor"}]}}}, "agreement": "The functionals r²SCAN, HSE06 and DD-RSH-CAM agree that this defect can turn positive (a donor level), and that it is stable at a charge of +1 and 0. A level counts here however deep it is, and needn't dope the crystal. The one level that can be compared is (+1/0): r²SCAN, HSE06 and DD-RSH-CAM make it shallow by the same hydrogen-like model, and differ by under 1% of the gap. These results aren't independent: the hybrids start from r²SCAN's structures and spins, or from each other's, and try no other charge, and r²SCAN takes HSE06's band edges.", "formation_energy_from_the_elements_in_mid_gap": {"about": "The guest comes from its element at 0 K, and any atom that it replaces returns to its own, so no compound limits their chemical potentials. The Fermi level is in the middle of HSE06's gap, and each method has its own lowest charge there. The elements have r²SCAN's structures and magnetic orders in each method, but for weak moments and moves worth under 0.05 eV, and any change that r²SCAN found in a larger supercell is added in each. Unless it's noted otherwise, the r²SCAN and rev-vdW-DF2 values are VASP's, shifted by our DFT code's difference from it on single points in r²SCAN. The HSE06 value comes from the same code and supercells as its levels, with no dispersion forces. The rev-vdW-DF2 value comes from single points in VASP on r²SCAN's structures and spins, at each charge within 0.5 eV of the lowest in r²SCAN. HSE06's and rev-vdW-DF2's formation energies haven't been checked against measurements.", "r²SCAN": {"program": "VASP, shifted towards our DFT code", "charge": 1, "energy_eV": -1.68}, "HSE06": {"program": "our DFT code", "charge": 1, "energy_eV": -1.56, "by_charge_with_fermi_level_at_valence_band_top_eV": {"+1": -2.83}}, "rev-vdW-DF2": {"program": "VASP, shifted towards our DFT code", "charge": 1, "energy_eV": -1.65}, "agreement": {"on_the_sign": "they agree", "spread_eV": 0.12, "spread_as_percent_of_the_mean_size": 7}}, "explaining_quantities": {"about": "These are for the first supercell, and the charges that came out stable, except those whose energy is only an estimate. Each functional relaxes from the last one's structure, and stops once it's predicted to gain under 8 meV more (16 in r²SCAN, after its first step), so distances may be a few hundredths of an Å off its own minimum, or still the last one's. One k-point can split bonds that should be equal, by as much as 6% for a soft centre in a narrow gap, and so a splitting of that size doesn't show a real distortion. A guest's move off its site may be false too. Orbitals are Kohn–Sham ones at the supercell's one k-point, which misses the band edges, and count from that functional's own valence-band top with no correction for the cell's charge, so they aren't transition levels. The nearest atoms needn't all be bonded.", "host_band_edges_on_r²SCAN's_structure_with_the_mean_potentials_aligned": {"r²SCAN": {"valence_band_top_eV": 0.0, "conduction_band_bottom_eV": 1.23}, "HSE06": {"valence_band_top_eV": -0.91, "conduction_band_bottom_eV": 1.63}}, "host_static_permittivity_in_r²SCAN_principal_values": [8.8, 8.8, 9.7], "r²SCAN": {"moments_and_shares": "within VASP's atomic spheres", "by_charge": {"+1": {"no_atom_moved_in_this_functional": true, "nearest_atoms_Å": {"O": [1.91, 1.91, 1.92], "Zn": [2.4]}, "largest_move_of_a_host_atom_Å": 0.16, "the_cell's_moment_μB": 0, "highest_filled_orbital": {"eV": -0.16, "percent_on_the_guest": 0}, "lowest_empty_orbital": {"eV": 2.06, "percent_on_the_guest": 0}}}}, "HSE06": {"moments_and_shares": "Hirshfeld's and Voronoi's, in our DFT code", "by_charge": {"+1": {"nearest_atoms_Å": {"O": [1.91, 1.91, 1.92], "Zn": [2.39]}, "largest_move_of_a_host_atom_Å": 0.15, "the_cell's_moment_μB": 0, "highest_filled_orbital": {"eV": -0.19, "percent_on_the_guest": 0}, "lowest_empty_orbital": {"eV": 3.34, "percent_on_the_guest": 1}}}}, "DD-RSH-CAM": {"moments_and_shares": "Hirshfeld's and Voronoi's, in our DFT code", "by_charge": {"+1": {"nearest_atoms_Å": {"O": [1.9, 1.91, 1.91], "Zn": [2.39]}, "largest_move_of_a_host_atom_Å": 0.15, "the_cell's_moment_μB": 0, "highest_filled_orbital": {"eV": -0.2, "percent_on_the_guest": 0}, "lowest_empty_orbital": {"eV": 4.75, "percent_on_the_guest": 1}}}}}, "structure": {"host": {"relaxed_in": "r²SCAN", "relaxed_by": "our DFT code", "cell": {"a": 3.235, "c": 5.212}, "sites": [["Zn", "2b", "1/3", "2/3", 0], ["O", "2b", "1/3", "2/3", 0.3796]], "starting_structure": "a measured one from the Crystallography Open Database"}, "defect_in_r²SCAN": {"supercell_vectors_Å": [[9.706, 0.0, 0.0], [4.853, 8.406, 0.0], [0.0, 0.0, 10.423]], "the_16_nearest_atoms_from_the_guest_by_charge_Å": {"+1": [["O", -1.55, -0.89, 0.69], ["O", 1.55, -0.89, 0.69], ["O", 0.01, 1.79, 0.69], ["Zn", -1.72, -0.98, -1.36], ["Zn", 1.73, -0.98, -1.35], ["Zn", 0.01, 2.0, -1.35], ["Zn", 0.0, -1.97, 1.46], ["Zn", -1.71, 0.99, 1.45], ["Zn", 1.71, 0.99, 1.45], ["O", 0.01, -1.82, -1.83], ["O", -1.58, 0.93, -1.84], ["O", 1.6, 0.93, -1.84], ["O", 0.0, -3.75, 0.72], ["O", -3.25, 1.88, 0.72], ["O", 3.26, 1.89, 0.72], ["O", 0.01, -1.86, 3.39]]}}}, "notes": {"on all the methods": ["Charges from +1 to −1 were calculated, in a supercell of 72 atoms whose images lie 9.7 Å apart. There, at one mean-value k-point, away from Γ, VASP relaxed 18 defect structures with PBEsol, and then, with r²SCAN, the best at each charge that the defect held. A relaxation stops, often at its first step in the second functional, once it is predicted to gain under 4 meV more in the first or 8 meV in the second (16 after its first step), and that gain is counted. One that runs out of steps may have up to 50 meV left. The size correction (after Kumagai and Oba) uses a static permittivity of 8.8 to 9.7 by axis. Of the structures in PBEsol, 12 began from random places, at a charge of +1. Where PBEsol left other forms near the best there, the lowest few were relaxed in r²SCAN too. That stage found no clearly lower state that is counted.", "Only its likeliest places and some random ones were calculated, so a lower one may have been missed.", "A guest that takes a host atom's site, and leaves that atom between the others, can count as this defect too, but the search often misses such forms. The values aren't compared with those of the two as separate defects, which may cost less.", "Only the nearest neighbours are listed, so longer bonds may be left out.", "Every value leaves out spin–orbit coupling, which in r²SCAN narrows the host's gap by 0.02 eV (2%).", "The host was relaxed with its symmetry kept. On a coarser k-mesh that both codes took, VASP's gap with the supercell's PAW files differs from our DFT code's in HSE06 by −0.058 eV (−2.3%), and in DD-RSH-CAM by −0.083 eV (−2.1%). The conduction-band bottom is set by our DFT code's gap, so depths below it from VASP's cells would change by as much against VASP's own.", "DD-RSH-CAM's share of exact exchange comes from the electronic permittivity in r²SCAN, and wasn't made self-consistent. Fitted to the screening in the random-phase approximation on r²SCAN's bands, its inverse range is 1.40 Å⁻¹.", "The search can still miss a lower structure. In 91 settled defects of a random sample, twelve further random starting structures at each charge that they held lowered the least energy at some Fermi level by over 0.1 eV in 11, in r²SCAN's first supercell. The median of those falls was 0.4 eV (17% of the gap), and the largest 1.9 eV. Counting unstable charges too, 27 of 424 states fell by over 0.1 eV. This record's values include no such further random structures.", "To scale any error here, 0.1 eV is 3.9% of this crystal's gap in HSE06. The tests and other runs of ours that the methods' notes cite mostly used earlier builds of the programs."], "on r²SCAN": ["Aligned by the mean electrostatic potential, HSE06's valence-band top lies 0.92 eV below r²SCAN's, and its conduction-band bottom 0.40 eV above r²SCAN's, whose gap is 1.23 eV with the supercell's settings. Unless it is said below, a deep level stays put while those edges move, so its depth changes by that edge's shift.", "With r²SCAN, VASP also relaxed the states that are stable or nearly so in a larger supercell, of 140 atoms whose images lie 12.4 Å apart, and corrected them likewise. That changed their energies by −0.05 eV at +1. The results include those changes, while the structures are the first cell's. Any other charge takes the change of the nearest one that was repeated. Counting from the valence-band top, the first cell alone gave (+1/0) shallow, about 0.034 eV from the conduction-band bottom by a hydrogen-like model.", "The level (+1/0) is shallow: no deeper state of its electron was found by a search that began in PBEsol, and a hydrogen-like model with a calculated band mass of 0.2 free-electron masses binds it by roughly 0.034 eV.", "At a charge of +1, it has 3 O at 1.92 Å.", "From its element at 0 K, whatever else that would form, it costs 1.38 eV less.", "O₂ is taken as no richer than at 1000 K and 1 bar, and all else is at 0 K. With the Fermi level less than 1.56 eV above the valence-band top its energy is below zero, so it would form until it had pushed the Fermi level back.", "HSE06 often makes so wide a gap too narrow, by a few tenths of an eV or, in the widest, by over 2 eV, so levels may lie further from one edge or both than is given, and one just inside the true gap may be missed. The edges' error also passes into the formation energies of charged states, and of those with a shallow or localised carrier.", "The chemical potentials rest on energies at 0 K in r²SCAN, by our DFT code, of the elements, the host and any competing phases, each relaxed within its symmetry and searched for lower magnetic states in small cells. Those phases were picked from lists of known and predicted crystals by earlier calculations and learned potentials' estimates, so one may have been missed. Unmeasured cells that seem to be only the host with a little of the guest weren't counted."], "on HSE06": ["Our DFT code then relaxed the perfect cell and two of the defect's structures in HSE06, on the same lattice. The perfect cell's atoms hardly moved. The valence-band top and the gap of 2.54 eV are HSE06's by our DFT code for the crystal's own cell, whose atoms were relaxed likewise, but on a k-mesh and with its symmetry kept. That hardly changed the gap.", "At each structure's end our DFT code searched for a lower electronic state, with the net spin free. The atoms were held in that search, so it can miss a state that is lower only once they have moved. For the states that count it found none more than 0.03 eV lower.", "With r²SCAN, VASP also relaxed the states that are stable or nearly so in a larger supercell, of 140 atoms whose images lie 12.4 Å apart, and corrected them likewise. That changed their energies by −0.05 eV at +1. HSE06 wasn't run in that cell, and its energies at those charges are given the same changes. Any other charge takes the change of the nearest one that was repeated.", "As the Fermi level rises through the gap, the defect's charge goes from +1 to 0. (+1/0) is shallow: no deeper state of its electron was found, and a hydrogen-like model with a calculated band mass of 0.2 free-electron masses binds it by roughly 0.034 eV. No negative state was found to be stable in the gap.", "Counting from the valence-band top, the study from r²SCAN's energies, in the same gap, has (+1/0) shallow, about 0.034 eV from the conduction-band bottom by a hydrogen-like model.", "At a charge of +1, it has 3 O at 1.91 Å.", "In HSE06 some of the charge is in a band at a charge of 0, so that state is left out.", "The defect's own relaxation in HSE06 gained 0.01 eV at +1.", "These further numbers aren't settled. A state at a charge of 0 isn't counted, since some of the charge is in a band. If it is counted, then by HSE06's own states, at +1 and 0, (+1/0) lies 0.48 eV inside the conduction band. The energy of so spread an electron depends on the cell. At its one k-point, the perfect crystal's lowest empty level lies 0.87 eV above the conduction-band bottom, and the electron gains up to 0.15 eV by exchange with itself.", "A shallow level's depth isn't the hybrid's own, since the model takes the mass and permittivity that the study in r²SCAN used. HSE06 often makes so wide a gap too narrow, by a few tenths of an eV or, in the widest, by over 2 eV, so levels may lie further from one edge or both than is given, and one just inside the true gap may be missed."], "on DD-RSH-CAM": ["Our DFT code then relaxed the perfect cell and two of the defect's structures in DD-RSH-CAM, on the same lattice. The perfect cell's atoms hardly moved. The valence-band top and the gap of 3.94 eV are DD-RSH-CAM's by our DFT code for the crystal's own cell, whose atoms were relaxed likewise, but on a k-mesh and with its symmetry kept. That hardly changed the gap. DD-RSH-CAM's share of exact exchange falls from 100% at short range to 23% at long range, which is the inverse of the crystal's electronic permittivity, and is half way between at 0.3 Å.", "At each structure's end our DFT code searched for a lower electronic state, with the net spin free. The atoms were held in that search, so it can miss a state that is lower only once they have moved. For the states that count it found none more than 0.03 eV lower.", "With r²SCAN, VASP also relaxed the states that are stable or nearly so in a larger supercell, of 140 atoms whose images lie 12.4 Å apart, and corrected them likewise. That changed their energies by −0.05 eV at +1. DD-RSH-CAM wasn't run in that cell, and its energies at those charges are given the same changes. Any other charge takes the change of the nearest one that was repeated.", "As the Fermi level rises through the gap, the defect's charge goes from +1 to 0. (+1/0) is shallow: no deeper state of its electron was found, and a hydrogen-like model with a calculated band mass of 0.2 free-electron masses binds it by roughly 0.034 eV. No negative state was found to be stable in the gap.", "Counting from the valence-band top, the study from r²SCAN's energies, in HSE06's gap of 2.5 eV, has (+1/0) shallow, about 0.034 eV from the conduction-band bottom by a hydrogen-like model.", "At a charge of +1, it has 3 O at 1.91 Å.", "In DD-RSH-CAM some of the charge is in a band at a charge of 0, so that state is left out.", "The defect's own relaxation in DD-RSH-CAM gained 0.02 eV at +1.", "These further numbers aren't settled. A state at a charge of 0 isn't counted, since some of the charge is in a band. If it is counted, then by DD-RSH-CAM's own states, at +1 and 0, (+1/0) lies 0.19 eV inside the conduction band. The energy of so spread an electron depends on the cell. At its one k-point, the perfect crystal's lowest empty level lies 0.88 eV above the conduction-band bottom, and the electron gains up to 0.43 eV by exchange with itself.", "A shallow level's depth isn't the hybrid's own, since the model takes the mass and permittivity that the study in r²SCAN used. In our tests on oxides of Zn, Cd or main-group metals, DD-RSH-CAM's gap was usually wider than the measured one, in nine of them by 0.7 eV on average. So this gap may be too wide, and levels may lie nearer one edge or both than is given."]}, "run_times": ["HSE06 single point, with a search for lower states, in our DFT code (72 atoms): 14 s on one H200.", "HSE06 relaxation, with a search for lower states, in our DFT code (72 atoms): 10 s on one H200.", "HSE06 band edges of the host in our DFT code (4 atoms): 7 s on 16 vCPUs (AMD EPYC).", "HSE06 relaxation of the host's own cell in our DFT code (4 atoms): 24 s on 8 vCPUs (Intel Xeon).", "HSE06 band edges of the host in our DFT code (4 atoms): 31 s on 8 vCPUs (Intel Xeon).", "HSE06 relaxation, with a search for lower states, in our DFT code, 2 runs (73 atoms): 13 to 18 s each on one H100.", "DD-RSH-CAM single point, with a search for lower states, in our DFT code (72 atoms): 22 s on one H200.", "DD-RSH-CAM relaxation, with a search for lower states, in our DFT code, 2 runs (72 to 73 atoms): 16 to 25 s each on one H200.", "DD-RSH-CAM band edges of the host in our DFT code (4 atoms): 9 s on 16 vCPUs (AMD EPYC).", "DD-RSH-CAM relaxation of the host's own cell in our DFT code (4 atoms): 46 s on 8 vCPUs (Intel Xeon).", "DD-RSH-CAM band edges of the host in our DFT code (4 atoms): 44 s on 8 vCPUs (Intel Xeon).", "DD-RSH-CAM relaxation, with a search for lower states, in our DFT code (73 atoms): 26 s on one H100.", "HSE06 single point of a reference in our DFT code (1 atoms): 10 s on 8 vCPUs (AMD EPYC).", "r²SCAN single point, with a search for lower states, in our DFT code, 2 runs (72 to 73 atoms): 31 to 39 s each on 8 vCPUs (AMD EPYC).", "r²SCAN single point of a reference in our DFT code (1 atoms): 3 s on 8 vCPUs (AMD EPYC)."]}